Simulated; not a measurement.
{"formula": "Ba2MgAs2", "space_group": "Cmc2_1", "property": "point defect", "of": {"defect": "O on As's site", "site": ["As", "4a", 0, 0.168, 0.7135]}, "method": {"name": "r²SCAN+rVV10 supercell at one k-point, searched from several starting structures in PBEsol, corrected for its size, and set against HSE06's band edges", "program": "VASP 6.6.1, with our DFT code for the band edges and the permittivity, and pydefect 0.10.1 for the correction"}, "notes": ["Charges from +1 to −3 were calculated, in a supercell of 50 atoms whose images lie 12.1 Å apart. There, at one mean-value k-point, away from Γ, VASP relaxed 23 defect structures with PBEsol, and then, with r²SCAN+rVV10, the best at each charge that the defect held. A relaxation stops, often at its first step in the second functional, once it is predicted to gain under 4 meV more in the first or 8 meV in the second, and that gain is counted. One that runs out of steps may have up to 50 meV left. The size correction (after Kumagai and Oba) uses a static permittivity of 15.2 to 15.7 by axis. Of two sites it is on the one that is lowest at a charge of +1, by 0.17 eV in PBEsol. Its other charges were started only there, and on another site its levels may differ.", "O₂ is taken as no richer than at 1000 K and 1 bar, and all else is at 0 K.", "Only the nearest neighbours are listed, so longer bonds may be left out.", "The remaining notes are on the crystal's structure and ground state.", "The gap in r²SCAN+rVV10 is typically 20 to 30% too narrow, by our tests."], "caution": "Some of these results are doubtful; see the notes after them.", "values": {"host_band_gap_eV": 1.46, "stable_charges": [1, 0], "transition_levels": [{"charges": "+1/0", "above_valence_band_eV": 1.26, "below_conduction_band_eV": 0.2}], "formation_energy_with_fermi_level_at_valence_band_top_eV": {"+1": 0.94, "0": 2.2, "-1": 3.85, "-2": 5.47}, "formation_energy_with_fermi_level_in_mid_gap_eV": 1.67, "growth_for_these_energies": {"favours_the_defect": "most", "chemical_potentials_from_elements_at_0_K_eV": {"O": -6.03, "As": -2.71}, "in_equilibrium_with": ["solid Ba₂₀As₁₃ from the Materials Project", "solid Ba₂Mg₁₇ from the Materials Project", "solid MgO from the Materials Project"]}, "unpaired_electrons": {"+1": 0, "0": 1}, "capture_of_a_carrier": {"charge_before": 0, "captures": "hole", "zero_phonon_line_eV": 1.27, "relaxation_energy_eV": 0.31, "mean_phonon_energy_meV": 24, "huang_rhys_factor": 12.6, "classical_barrier_to_nonradiative_capture_eV": 0.74, "emission_peak_if_radiative_eV": 0.96, "emission_width_at_300_K_eV": 0.31}}, "structure": {"cell": {"a": 4.58, "b": 17.3, "c": 8.138}, "sites": [["Ba", "4a", 0, 0.0422, 0], ["Ba", "4a", 0, 0.2037, 0.3275], ["Mg", "4a", 0, 0.4072, 0.1411], ["As", "4a", 0, 0.168, 0.7135], ["As", "4a", 0, 0.4437, 0.8031]], "relaxed_in": "r²SCAN+rVV10", "starting_structure": "a calculated one from the Open Quantum Materials Database"}, "ground_state": {"method": "r²SCAN+rVV10", "program": "our DFT code", "energy_above_hull_meV_per_atom": 0, "magnetic_order": "none"}, "notes_on_the_results": {"notes": ["Aligned by the mean electrostatic potential, HSE06's valence-band top lies 0.23 eV below r²SCAN+rVV10's, and its conduction-band bottom 0.12 eV above r²SCAN+rVV10's, whose gap is 1.11 eV with the supercell's settings. Unless it is said below, a deep level stays put while those edges move, so its depth changes by that edge's shift.", "No negative state was found to be stable in the gap (though the crossing (0/−1) lies only 0.18 eV inside the conduction band).", "At a charge of +1, it has 2 Mg at 2.07 Å and 2 Ba at 2.80 Å, where As had 2 Mg at 2.70 Å and 4 Ba at 3.19 to 3.32 Å (of which 2 Ba are now 4.25 to 4.29 Å away), and lies 1.0 Å off the site. At a charge of 0, with one unpaired electron and 55% of the atoms' spin on three Ba and one O, it has 2 Mg at 2.05 Å and 3 Ba at 2.78 to 2.87 Å, where As had 2 Mg at 2.70 Å and 4 Ba at 3.19 to 3.32 Å (of which 2 Ba are now 4.40 to 4.46 Å away), and lies 1.3 Å off the site.", "At a charge of −1 it or the atoms near it can rearrange, but the best such structure that was found misses being stable by 0.18 eV where it comes nearest: it has 4 Ba at 2.52 to 2.61 Å, where As had 2 Mg at 2.70 Å and 4 Ba at 3.19 to 3.32 Å (of which 1 Ba is now 5.48 Å away and 2 Mg are now 4.26 to 4.33 Å away), and lies 2.4 Å off the site.", "At a charge of 0 the defect can capture a hole from the valence-band top, which frees 1.27 eV. The atoms then move, by 3.0 amu^½ Å in mass-weighted distance, and give 0.31 eV to phonons, so the emission peaks at 0.96 eV. Of that relaxation, 0.10 eV is the correction for the cell's size, mostly for the ions' polarisation beyond it. The motion and its forces are only those within the cell. By the forces that set off that motion, the phonons' mean energy is 24 meV, and so the Huang–Rhys factor is 13. That makes the band 0.20 eV wide at half its height in the cold, and 0.31 eV at 300 K. The two states' parabolas cross 0.74 eV up, which is the classical barrier to capture without light. Any error in HSE06's gap passes into these energies. Stiff modes rule the phonons' mean energy, so the Huang–Rhys factor is a lower bound. In our tests in GaN, this method's emission peaks were 0.15 to 0.9 eV too low.", "With the Fermi level at the valence-band top, the formation energy is 7.74 eV at a charge of −3. By these runs that charge is never stable, and in a larger cell the defect may not keep it.", "Another form of this crystal is 2 meV per atom lower, so this one may be unstable to a distortion that this supercell can't hold."], "on_the_method": {"known_error": "Twenty donors' levels were 0.15 eV from measured ones on average, but the seven deeper than 0.1 eV were 0.4 off and the worst 1.4; formation energies were 0.5 eV off for Schottky and Frenkel pairs, nearly all in halides, and a like calculation of neutral oxygen vacancies was 0.8 eV off."}}, "run_times": {"this_property": ["Our DFT code, r²SCAN single point, 2 runs (10 atoms): 12 s (36 k-points) and 25 s (144 k-points) on 4 vCPUs (AMD EPYC).", "Our DFT code, r²SCAN single point with band energies, 2 runs (10 atoms, 36 k-points): 18 s (bands at 17 k-points) and 36 s (bands at 62 k-points) on 4 vCPUs (AMD EPYC).", "Our DFT code, HSE06 single point with band energies (10 atoms, 48 k-points, bands at 2 k-points): 2.8 min on 16 vCPUs (AMD EPYC).", "Our DFT code, r²SCAN single point with band energies (10 atoms, 80 k-points, bands at 4 k-points): 18 s on 4 vCPUs (AMD EPYC).", "Our DFT code, r²SCAN DFPT Γ-point phonons, permittivity and Born charges with their ground state (10 atoms, 80 k-points, further k-points of its own for the field's response): 79 s on 16 vCPUs (AMD EPYC).", "pydefect, finite-size charge corrections, 26 runs: 2 to 3 s each on 4 vCPUs, summing to 60 s.", "Its runs, timed or not, include those on the perfect crystal, and any on an element, but not those behind its hull of competing phases."]}}